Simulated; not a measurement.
{"formula": "Mn3B", "space_group": "Cmcm", "property": "surface energy and work function", "of": {"face": "(0 2 1)", "termination": "Mn, with MnB at 0.22 Å beneath it as cut"}, "method": {"name": "r²SCAN on a slab", "program": "dft", "known_error": "In our r²SCAN tests on four faces of Fe and Ni, work functions were 0.25 to 1.0 eV too low, and Fe's mean surface energy matched measurement; other magnets' are untested."}, "notes": ["The slab was started in the crystal's magnetic order, and no other was tried at the face.", "The surface stress is rough: in our test on one face of a metal, it went from 0.8 to 1.9 N/m with the mesh and the thickness.", "The moments are sizes, for each element's outermost atoms, however deep those lie. Each is within a sphere whose radius is about 0.4 of its atom's shortest bond, so a change in that bond at the face changes the value by that alone.", "The cut breaks 45.5 Mn–Mn (2.42 to 2.76 Å) and 24.8 Mn–B (2.14 to 2.54 Å) bonds per nm², for the two new faces together.", "The slab is bare and stoichiometric. A learned potential (PET-OMat) chose its cut and starting positions, from which r²SCAN relaxed it. A reconstruction may have been missed, and no other thickness was tried.", "The remaining notes are on the crystal's structure and ground state.", "r²SCAN can give a metal moments that are too large, or that the real one lacks, and can choose the wrong order."], "caution": "The crystal's structure or ground state is in some doubt; see the notes after the results.", "structure": {"cell": {"a": 2.998, "b": 8.318, "c": 6.904}, "sites": [["Mn", "4c", 0, 0.0691, 0.25], ["Mn", "8f", 0, 0.3597, 0.0588], ["B", "4c", 0, 0.7635, 0.25]], "relaxed_in": "r²SCAN", "starting_structure": "a calculated one from the Alexandria database", "slab": {"atoms": 48, "thickness_A": 10.7, "surface_cell": {"a": 6.0, "b": 8.2, "gamma": 100.6}}}, "values": {"surface_energy_J_per_m2": 2.22, "work_function_eV": 4.03, "tensile_surface_stress_averaged_over_directions_N_per_m": 0.8, "outer_atoms_move_out_from_slab_middle_A": {"Mn": 0.05}, "moment_within_spheres_of_topmost_atoms_μB": {"Mn": 3.8}, "their_moment_within_spheres_in_the_crystal_μB": {"Mn": 2.66}}, "ground_state": {"method": "r²SCAN", "program": "dft", "energy_above_hull_meV_per_atom": 18, "magnetic_order": "antiferromagnetic"}, "notes_on_the_results": {"notes": ["Another cut of this face gives 2.32 J/m².", "The remaining notes are on the crystal's structure and ground state.", "In its magnetic order, a distortion shifts atoms by up to 0.08 Å, which is averaged out in the structure that is given."]}, "run_times": {"this_property": ["The learned potential PET-OMat, first guess at the structure, which DFT may not use (16 atoms): 15 s on 4 vCPUs (AMD EPYC).", "The learned potential PET-OMat, screening and relaxations of candidate slabs, 4 runs: from 8 s (at most 116 atoms) to 3.6 min (at most 96 atoms, 12 faces) on 16 vCPUs, summing to 5.9 min.", "r²SCAN relaxation in a fixed cell, 4 runs (spin-polarised, cell with vacuum): from 66 s (48 atoms, 42 k-points, 6 steps) to 1.7 min (48 atoms, 35 k-points, 7 steps) on 16 vCPUs (AMD EPYC), summing to 6.0 min.", "r²SCAN single point, 7 runs (spin-polarised): from 35 s (16 atoms, 1,280 k-points) to 4.1 min (16 atoms, 1,330 k-points) on 16 vCPUs, summing to 11 min.", "Together these used 6.0 vCPU-hours.", "These runs were for 4 cuts of its faces together."]}}